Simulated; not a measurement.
{"material": "amorphous SiO₂/largely crystalline HfO₂ with an oxide layer of 50% Lu and 50% Nd", "family": "dipole layers between amorphous silica and largely crystalline hafnia", "design": {"dopant": "Lu", "codopant": "Nd", "share": 50}, "added_cations_1e14_per_cm2": {"Lu": 3.63, "Nd": 3.63}, "method": "Learned potentials made this structure. NEP89 quenched the two films, and PET-MAD relaxed them, and then, with every mass set to 25 u, melted the middle of the stack at 5000 K, held it at 3200 K for 4.5 ps, cooled it to 1400 K in 9 ps and then to 100 K, and relaxed it. r²SCAN in our DFT code at 500 eV (PAW, Γ point, dipole correction) then relaxed it for up to 12 steps, towards 0.12 eV/Å. Atoms tagged 0 stayed where the potentials put them, and those tagged 2 moved as one body. The undoped stacks' and crystalline oxides' values were calculated beforehand in our DFT code, with the same PAW files. A threshold shift is the vacuum step of a blank, which is the same stack with a layer of HfO₂, less this stack's. The learned potential is poor for open 4f shells, so it melted La in place of Nd, and only the DFT relaxation tells the two apart. There Nd is trivalent, with its 4f electrons held in the core, so their levels are left out of the gap.", "check_against_measurements": "This method missed its check: for six elements, differences between mean shifts were 0.32 V off, where 0.25 was allowed and predicting no change gives 0.44. That supports a large change's direction, and not its size. The other quantities are unchecked. No measured shift was compared for Lu. No measured shift was compared for Nd.", "limits": "There is no silicon channel, gate metal or fixed charge, and the layer was put at the interface by hand. The potentials have no explicit long-range electrostatics. PET-MAD's energies favour large dipoles more than r²SCAN's do, so it probably exaggerates differences between layers. The slab's free faces can set its gap. The melt's height is fixed by an assumed volume for each oxide, which the added thickness mostly repeats.", "note": "This is one small glass. Its step scatters from glass to glass by 0.6 to 1.2 V, depending on the layer, so only the mean of many is a prediction. A state's shares are as our DFT code divides it among the atoms, and another division would give other shares.", "caution": "Some of these results are doubtful; see the notes after them.", "zero_of_the_shifts": "The blank only adds HfO₂ to HfO₂, which should shift nothing, yet its vacuum step lies 0.26 ± 0.05 V from that of the stack with no layer, for an unknown cause. So the zero of these shifts is unsure by about that much, and those from the blank were mostly more negative than the measured ones.", "threshold_shift_of_all_cells_V": {"mean": -0.295, "standard_error": 0.064, "cells": 128, "mean_from_the_stack_with_no_layer": -0.03}, "r2SCAN": {"vacuum_step_hafnia_less_silica_eV": -0.654, "slab_gap_eV": 4.029, "highest_filled_state_shares": {"O": 0.95, "Si": 0.0, "Hf": 0.04, "Lu": 0.0, "Nd": 0.0}, "lowest_empty_state_shares": {"O": 0.51, "Si": 0.04, "Hf": 0.02, "Lu": 0.1, "Nd": 0.33}, "threshold_shift_V": -1.006, "largest_force_left_eV_per_angstrom": 0.176, "dopants": {"Lu": {"effective_coordination_number": 5.63, "oxygen_bond_angstrom": 2.248, "share_of_its_oxygens_on_Si": 0.68, "share_of_its_oxygens_on_Hf": 0.36}, "Nd": {"effective_coordination_number": 5.43, "oxygen_bond_angstrom": 2.399, "share_of_its_oxygens_on_Si": 0.55, "share_of_its_oxygens_on_Hf": 0.45}}, "Si_O_Si_bridges": 40, "oxygens_on_one_Si": 16, "O_O_bonds": 0}, "structure_from_the_learned_potentials": {"cell_angstrom": [10.5, 10.5, 29.0], "elements": "O O O O O O Si O O O O Si O Si O O O O O O Si Si O O O Si O O Si Si O O Si O O O Si Si O O O Si O Si O Si O O O O O Si Si Si O O Si Si O Si O Si O Si O O O Si O O O Si O Hf Hf O O Hf O Hf Hf O O Hf O O Hf O O O O O Hf Hf Hf O O O O O O Hf O Hf O O O Hf O Hf O Hf Hf Hf O O Hf O O O O O O Hf O O O O O O O O Hf O O O Hf Hf O O Hf Hf O O O O O O O Lu O Nd O O Lu Lu Nd O Nd Nd Lu O O O", "tags": "01110010100100101010101110010100001011001011010001100111001001001101110112221122112222222111111122212222122211122111112121111222112112212122211111111111111111111111", "positions_angstrom": [[5.513, 0.102, 5.411], [9.444, 0.771, 9.693], [9.109, 1.11, 14.899], [6.498, 7.103, 10.097], [1.048, 9.253, 6.174], [4.401, 6.578, 8.299], [4.341, 3.293, 9.495], [0.268, 1.223, 5.37], [8.357, 7.211, 12.105], [9.171, 1.807, 7.356], [7.974, 6.078, 5.242], [5.037, 3.566, 14.544], [6.774, 4.021, 6.22], [9.333, 6.546, 7.983], [9.374, 3.45, 16.229], [2.059, 8.61, 8.488], [8.246, 0.013, 12.053], [5.366, 3.629, 8.302], [9.128, 6.486, 9.601], [2.837, 3.448, 8.861], [5.221, 7.636, 9.238], [8.251, 4.642, 6.02], [3.392, 6.132, 11.944], [6.689, 9.836, 14.437], [6.354, 2.928, 13.843], [6.03, 10.327, 8.425], [4.247, 4.987, 6.257], [6.698, 0.254, 9.858], [10.263, 1.562, 8.508], [2.541, 8.787, 10.022], [8.074, 7.434, 7.429], [4.642, 2.486, 6.002], [9.298, 1.867, 5.736], [9.106, 3.44, 5.298], [8.496, 8.885, 10.02], [2.879, 0.58, 5.91], [9.926, 2.521, 15.004], [1.813, 6.228, 11.491], [4.71, 0.629, 7.884], [7.489, 8.835, 5.315], [3.645, 0.981, 12.507], [4.408, 0.924, 6.294], [1.64, 7.763, 10.94], [3.058, 1.23, 11.062], [7.22, 0.104, 7.371], [4.602, 5.066, 12.153], [5.75, 8.758, 8.188], [9.016, 5.047, 7.409], [2.831, 7.26, 6.354], [1.95, 2.503, 11.142], [2.396, 10.352, 10.465], [1.318, 0.357, 6.29], [1.547, 7.996, 7.081], [1.578, 3.535, 9.876], [0.905, 5.815, 12.738], [1.477, 5.076, 10.353], [7.268, 7.373, 5.995], [4.265, 6.544, 6.677], [1.078, 2.26, 15.053], [5.257, 3.793, 6.689], [1.049, 0.831, 7.827], [5.387, 9.121, 15.28], [5.643, 7.14, 6.035], [7.098, 10.354, 5.759], [4.288, 1.798, 10.142], [4.111, 8.361, 10.189], [0.276, 7.023, 7.363], [8.241, 10.43, 10.439], [6.006, 5.503, 12.737], [0.257, 2.972, 9.163], [8.124, 0.929, 5.098], [8.089, 7.401, 10.507], [0.511, 2.299, 18.183], [0.399, 1.885, 23.472], [0.4, 7.14, 23.47], [5.652, 3.038, 23.893], [3.503, 2.251, 17.927], [5.722, 8.743, 18.609], [9.154, 8.29, 23.894], [9.151, 9.725, 22.366], [0.414, 0.863, 19.768], [9.25, 10.015, 20.212], [2.145, 8.288, 23.896], [7.399, 7.142, 23.475], [7.399, 0.636, 21.885], [3.899, 0.636, 21.883], [2.15, 4.474, 22.373], [5.65, 8.289, 23.902], [9.15, 5.848, 23.843], [7.607, 2.111, 17.853], [5.589, 4.777, 20.122], [2.099, 4.751, 20.253], [3.804, 0.873, 19.727], [2.079, 8.654, 18.413], [7.398, 1.053, 19.823], [0.491, 9.996, 18.229], [7.403, 3.362, 22.078], [3.9, 5.887, 21.888], [0.403, 5.879, 21.89], [3.512, 10.121, 18.104], [0.401, 3.353, 22.081], [3.899, 7.138, 23.474], [5.647, 0.598, 23.84], [2.149, 9.723, 22.365], [1.918, 5.229, 15.485], [0.4, 8.603, 22.072], [2.153, 5.846, 23.844], [5.651, 4.478, 22.369], [0.154, 7.437, 18.094], [2.072, 3.519, 18.652], [9.147, 2.07, 19.884], [5.649, 9.726, 22.371], [9.154, 4.476, 22.372], [7.411, 6.13, 19.757], [5.655, 7.265, 20.068], [3.583, 4.985, 18.103], [0.481, 6.366, 16.328], [7.457, 10.117, 18.474], [2.148, 3.035, 23.901], [5.588, 1.95, 19.702], [3.9, 3.361, 22.084], [4.678, 4.262, 10.745], [1.998, 7.738, 16.45], [3.946, 6.152, 19.788], [2.138, 9.97, 20.231], [9.149, 0.595, 23.838], [3.901, 8.61, 22.085], [0.399, 0.629, 21.887], [0.451, 4.934, 18.049], [7.624, 4.826, 18.216], [7.399, 5.888, 21.89], [9.265, 4.721, 20.172], [9.109, 8.791, 18.479], [9.15, 3.037, 23.898], [5.648, 5.847, 23.843], [4.07, 7.552, 18.121], [7.4, 1.892, 23.468], [0.294, 6.14, 19.804], [7.399, 8.61, 22.084], [2.148, 0.593, 23.837], [3.899, 1.888, 23.469], [9.188, 3.467, 18.293], [2.111, 7.242, 19.84], [5.773, 9.706, 16.744], [7.368, 7.598, 18.256], [4.162, 10.025, 14.726], [3.915, 4.075, 13.377], [2.16, 2.056, 20.104], [5.196, 7.555, 15.239], [3.77, 6.34, 16.239], [9.881, 3.573, 13.717], [2.745, 0.875, 16.105], [5.501, 9.976, 20.195], [5.18, 4.649, 15.716], [5.414, 0.953, 13.512], [7.663, 0.406, 16.431], [8.194, 5.322, 13.578], [4.396, 2.167, 15.137], [5.633, 3.572, 17.961], [8.902, 9.172, 13.866], [1.556, 4.063, 13.754], [9.127, 7.297, 20.038], [9.558, 6.713, 14.998], [8.916, 9.266, 16.412]]}, "structure_after_r2SCAN": {"cell_angstrom": [10.5, 10.5, 29.0], "elements": "O O O O O O Si O O O O Si O Si O O O O O O Si Si O O O Si O O Si Si O O Si O O O Si Si O O O Si O Si O Si O O O O O Si Si Si O O Si Si O Si O Si O Si O O O Si O O O Si O Hf Hf O O Hf O Hf Hf O O Hf O O Hf O O O O O Hf Hf Hf O O O O O O Hf O Hf O O O Hf O Hf O Hf Hf Hf O O Hf O O O O O O Hf O O O O O O O O Hf O O O Hf Hf O O Hf Hf O O O O O O O Lu O Nd O O Lu Lu Nd O Nd Nd Lu O O O", "tags": "01110010100100101010101110010100001011001011010001100111001001001101110112221122112222222111111122212222122211122111112121111222112112212122211111111111111111111111", "positions_angstrom": [[5.513, 0.102, 5.411], [9.42, 0.77, 9.686], [9.062, 0.867, 14.56], [6.493, 7.091, 10.063], [1.048, 9.253, 6.174], [4.401, 6.578, 8.299], [4.338, 3.277, 9.476], [0.268, 1.223, 5.37], [8.346, 7.072, 12.052], [9.171, 1.807, 7.356], [7.974, 6.078, 5.242], [5.28, 3.273, 14.186], [6.774, 4.021, 6.22], [9.333, 6.546, 7.983], [9.294, 3.302, 15.67], [2.059, 8.61, 8.488], [7.946, 0.146, 12.006], [5.366, 3.629, 8.302], [9.136, 6.508, 9.585], [2.837, 3.448, 8.861], [5.214, 7.64, 9.233], [8.251, 4.642, 6.02], [3.444, 6.083, 11.915], [6.688, 9.502, 14.006], [6.535, 2.819, 13.259], [6.03, 10.327, 8.425], [4.247, 4.987, 6.257], [6.641, 0.288, 9.848], [10.263, 1.562, 8.508], [2.545, 8.796, 10.032], [8.074, 7.434, 7.429], [4.642, 2.486, 6.002], [9.298, 1.867, 5.736], [9.106, 3.44, 5.298], [8.466, 8.903, 10.112], [2.879, 0.58, 5.91], [9.916, 2.244, 14.572], [1.863, 6.205, 11.488], [4.71, 0.629, 7.884], [7.489, 8.835, 5.315], [3.64, 1.177, 12.546], [4.408, 0.924, 6.294], [1.68, 7.748, 10.948], [3.037, 1.264, 11.093], [7.22, 0.104, 7.371], [4.659, 5.011, 12.09], [5.75, 8.758, 8.188], [9.016, 5.047, 7.409], [2.831, 7.26, 6.354], [1.924, 2.549, 11.128], [2.389, 10.36, 10.519], [1.318, 0.357, 6.29], [1.547, 7.996, 7.081], [1.564, 3.57, 9.837], [0.976, 5.703, 12.707], [1.492, 5.11, 10.29], [7.268, 7.373, 5.995], [4.265, 6.544, 6.677], [1.075, 1.942, 14.648], [5.257, 3.793, 6.689], [1.049, 0.831, 7.827], [5.299, 8.84, 14.707], [5.643, 7.14, 6.035], [7.098, 10.354, 5.759], [4.272, 1.786, 10.146], [4.126, 8.402, 10.18], [0.276, 7.023, 7.363], [8.185, 10.47, 10.434], [6.068, 5.45, 12.621], [0.247, 2.982, 9.141], [8.124, 0.929, 5.098], [8.069, 7.373, 10.495], [0.3, 2.057, 17.657], [0.201, 1.61, 22.882], [0.202, 6.865, 22.88], [5.454, 2.763, 23.304], [3.389, 2.024, 17.309], [5.576, 8.442, 18.016], [8.956, 8.014, 23.305], [8.953, 9.45, 21.776], [0.231, 0.608, 19.184], [9.023, 9.764, 19.645], [1.947, 8.012, 23.306], [7.201, 6.866, 22.885], [7.201, 0.361, 21.296], [3.701, 0.36, 21.293], [1.952, 4.199, 21.783], [5.452, 8.014, 23.313], [8.952, 5.572, 23.254], [7.442, 1.878, 17.321], [5.423, 4.502, 19.569], [1.915, 4.466, 19.658], [3.61, 0.582, 19.101], [1.871, 8.401, 17.804], [7.242, 0.778, 19.261], [0.247, 9.705, 17.702], [7.205, 3.087, 21.489], [3.702, 5.612, 21.298], [0.205, 5.603, 21.301], [3.171, 9.934, 17.401], [0.203, 3.078, 21.491], [3.701, 6.863, 22.885], [5.449, 0.323, 23.25], [1.951, 9.448, 21.775], [1.894, 4.772, 15.17], [0.202, 8.327, 21.482], [1.955, 5.57, 23.255], [5.453, 4.203, 21.779], [-0.004, 7.162, 17.508], [1.916, 3.239, 18.035], [8.965, 1.814, 19.354], [5.451, 9.451, 21.781], [8.956, 4.201, 21.782], [7.244, 5.856, 19.178], [5.496, 6.988, 19.494], [3.484, 4.725, 17.574], [0.421, 6.008, 15.826], [7.264, 9.841, 17.902], [1.95, 2.76, 23.311], [5.407, 1.633, 19.156], [3.702, 3.086, 21.494], [4.719, 4.285, 10.65], [1.886, 7.398, 15.871], [3.769, 5.911, 19.225], [1.971, 9.694, 19.634], [8.951, 0.32, 23.249], [3.703, 8.334, 21.496], [0.201, 0.353, 21.297], [0.297, 4.663, 17.516], [7.452, 4.57, 17.646], [7.201, 5.613, 21.301], [9.082, 4.454, 19.595], [8.94, 8.512, 17.941], [8.952, 2.762, 23.308], [5.45, 5.572, 23.253], [3.887, 7.328, 17.575], [7.202, 1.617, 22.878], [0.142, 5.873, 19.237], [7.201, 8.334, 21.494], [1.95, 0.318, 23.247], [3.701, 1.613, 22.879], [9.01, 3.222, 17.769], [1.932, 6.982, 19.25], [5.485, 9.522, 16.185], [7.204, 7.314, 17.671], [4.204, 9.718, 13.927], [4.022, 3.88, 13.199], [2.002, 1.784, 19.484], [5.088, 7.282, 14.794], [3.694, 6.009, 15.75], [9.925, 3.252, 13.237], [3.03, 0.658, 15.38], [5.249, 9.66, 19.58], [5.34, 4.358, 15.363], [5.786, 0.711, 12.859], [7.434, 0.207, 15.925], [8.205, 4.962, 13.366], [4.999, 1.78, 14.849], [5.477, 3.292, 17.534], [8.876, 8.813, 13.695], [1.592, 3.707, 13.358], [8.962, 7.027, 19.469], [9.414, 6.466, 14.641], [8.716, 9.002, 15.912]]}, "notes_on_the_results": {"known_limit": "Where our DFT code holds a lanthanide's 4f shell in the core, it uses pslibrary's PAW files with an added f projector. That projector was set by agreement with VASP, so a repeat in VASP isn't wholly independent. "}, "run_times": ["melt and quench of 2 cells with the learned potential PET-MAD, 64 runs (164 atoms): 2,451 to 6,297 s each on 4 vCPUs (AMD EPYC, Intel Xeon).", "r²SCAN relaxation in our DFT code, 128 runs (164 atoms): 128 to 1,250 s each on 16 vCPUs (AMD EPYC, Intel Xeon).", "HSE06 single point in our DFT code, 4 runs (164 atoms): 422 to 1,020 s each on 16 vCPUs (AMD EPYC, Intel Xeon)."]}